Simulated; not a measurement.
{"formula": "Mg4Rh7As6", "space_group": "Im-3m", "property": "electron–phonon coupling and superconductivity", "method": {"name": "Harmonic phonons and their coupling to the electrons by linear response in r²SCAN, without spin–orbit coupling, and then the isotropic Eliashberg equations, with an assumed μ* of 0.13, the conventional value (arXiv:cond-mat/9604124), which we take at the phonons' root mean square energy", "program": "dft", "known_error": "In our tests on 39 superconductors it gave 0.3 to 5.5 times the measured transition temperature, and typically 1.3 times, on 20 its λ was typically 1.5 times the value inferred from experiment, and a few metals that hardly superconduct, or don't, got transitions of up to 12 K."}, "notes": ["The mesh of phonons stands for a supercell 14 Å wide. The electrons' smearing of 0.4 eV, with which the phonons were calculated, can hide a weak charge-density wave. For the sums over the Fermi surface, the phonons and their coupling were interpolated onto a much denser mesh.", "A transition temperature of zero means that none was found down to 0.1 K."], "caution": "Some of these results are doubtful; see the notes after them.", "structure": {"cell": {"a": 8.085}, "sites": [["Mg", "8c", 0.25, 0.25, 0.25], ["Rh", "2a", 0, 0, 0], ["Rh", "12d", 0.25, 0, 0.5], ["As", "12e", 0.3148, 0, 0]], "relaxed_in": "r²SCAN", "starting_structure": "a measured one from the Crystallography Open Database"}, "values": {"electron_phonon_coupling_lambda": 0.33, "lambda_by_the_element_that_moves": {"Mg": 0.06, "Rh": 0.17, "As": 0.1}, "three_lowest_branches_share_of_lambda_percent": 8, "most_strongly_coupled_share_of_the_zone_that_gives_half_of_lambda_percent": 44, "superconducting_temperature_K": 0.0, "superconducting_temperature_at_other_mu_star_K": {"0.10": 0.22, "0.16": 0}, "superconducting_temperature_anisotropic_K": 0.0, "sommerfeld_coefficient_with_phonon_enhancement_mJ_per_K2_per_mol_of_formula_units": 18, "states_of_both_spins_at_fermi_level_per_eV_per_atom": 0.33, "plasma_energy_eV": 2.5, "root_mean_square_fermi_speed_1e6_m_per_s": 0.34, "coupling_weighted_logarithmic_mean_phonon_energy_meV": 18, "coupling_weighted_root_mean_square_phonon_energy_meV": 20, "lambda_times_mean_square_phonon_energy_meV2": 130, "phonon_energy_below_which_half_of_lambda_lies_meV": 18, "highest_phonon_energy_meV": 35}, "ground_state": {"method": "r²SCAN", "program": "dft", "energy_above_hull_meV_per_atom": 0, "magnetic_order": "none"}, "notes_on_the_results": {"notes": ["With an eighth of the points on the mesh for the Fermi surface, λ comes out 1% lower. The full mesh's density of states is within 3% of the converged one. The phonons' own mesh wasn't refined."]}, "run_times": {"this_property": ["r²SCAN single point, 2 runs (17 atoms): 7 s (32 k-points) and 30 s (7×7×7 k-mesh) on 4 vCPUs (Intel Xeon).", "r²SCAN relaxation (17 atoms, 6×6×6 k-mesh, 3 steps): 7 s on 16 vCPUs (Intel Xeon).", "r²SCAN DFPT electron–phonon coupling with its ground state, Boltzmann resistivity and Eliashberg equations (17 atoms, 4×4×4 k-mesh, 2×2×2 q-mesh, 12×12×12 fine k- and q-mesh): 24 min on 60 vCPUs (Intel Xeon).", "Together these used 24 vCPU-hours."]}}